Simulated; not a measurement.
{"material": "amorphous SiO₂/largely crystalline HfO₂ with an oxide layer of 75% Ba and 25% Cs", "family": "dipole layers between amorphous silica and largely crystalline hafnia", "design": {"dopant": "Ba", "codopant": "Cs", "share": 25}, "added_cations_1e14_per_cm2": {"Ba": 5.44, "Cs": 1.81}, "method": "Learned potentials made this structure. NEP89 quenched the two films, and PET-MAD relaxed them, and then, with every mass set to 25 u, melted the middle of the stack at 5000 K, held it at 3200 K for 4.5 ps, cooled it to 1400 K in 9 ps and then to 100 K, and relaxed it. r²SCAN at 500 eV (PAW, Γ point, dipole correction) then relaxed it for up to 12 steps, towards 0.12 eV/Å. Atoms tagged 0 stayed where the potentials put them, and those tagged 2 moved as one body. The undoped stacks' and crystalline oxides' values were calculated beforehand in the DFT code, with the same PAW files. A threshold shift is the vacuum step of a blank, which is the same stack with a layer of HfO₂, less this stack's.", "check_against_measurements": "This method missed its check: for six elements, differences between mean shifts were 0.32 V off, where 0.25 was allowed and predicting no change gives 0.44. That supports a large change's direction, and not its size. The other quantities are unchecked. No measured shift was compared for Ba. No measured shift was compared for Cs.", "limits": "There is no silicon channel, gate metal or fixed charge, and the layer was put at the interface by hand. The potentials have no explicit long-range electrostatics. PET-MAD's energies favour large dipoles more than r²SCAN's do, so it probably exaggerates differences between layers. The slab's free faces can set its gap. The melt's height is fixed by an assumed volume for each oxide, which the added thickness mostly repeats.", "note": "This is one small glass. Its step scatters from glass to glass by 0.6 to 1.2 V, depending on the layer, so only the mean of many is a prediction. A state's shares are as the DFT code divides it among the atoms, and another division would give other shares.", "zero_of_the_shifts": "The blank only adds HfO₂ to HfO₂, which should shift nothing, yet its vacuum step lies 0.26 ± 0.05 V from that of the stack with no layer, for an unknown cause. So the zero of these shifts is unsure by about that much, and those from the blank were mostly more negative than the measured ones.", "threshold_shift_of_all_cells_V": {"mean": -1.542, "standard_error": 0.089, "cells": 127, "mean_from_the_stack_with_no_layer": -1.273}, "r2SCAN": {"vacuum_step_hafnia_less_silica_eV": -0.959, "slab_gap_eV": 3.593, "highest_filled_state_shares": {"O": 0.95, "Si": 0.05, "Hf": 0.0, "Ba": 0.0, "Cs": 0.0}, "lowest_empty_state_shares": {"O": 0.5, "Si": 0.02, "Hf": 0.27, "Ba": 0.14, "Cs": 0.07}, "threshold_shift_V": -0.132, "largest_force_left_eV_per_angstrom": 0.582, "dopants": {"Ba": {"effective_coordination_number": 5.89, "oxygen_bond_angstrom": 2.701, "share_of_its_oxygens_on_Si": 0.31, "share_of_its_oxygens_on_Hf": 0.72}, "Cs": {"effective_coordination_number": 7.9, "oxygen_bond_angstrom": 3.199, "share_of_its_oxygens_on_Si": 0.58, "share_of_its_oxygens_on_Hf": 0.47}}, "Si_O_Si_bridges": 45, "oxygens_on_one_Si": 6, "O_O_bonds": 0}, "structure_from_the_learned_potentials": {"cell_angstrom": [10.5, 10.5, 30.0], "elements": "O O O Si O O Si Si O O O O O O Si O O Si Si O O O Si O O Si Si Si Si O O O Si Si O O O O O O O O O Si O Si O O O O O O Si Si Si O Si O Si O Si O O Si O Si Si O O O O O O O Hf Hf O O O Hf O O O Hf O Hf Hf O O O O Hf O Hf O O Hf O Hf O Hf O O Hf O Hf O O O O O O Hf O O O O Hf Hf Hf O O O O O Hf O Hf O O O Hf Hf Hf O O Hf O Hf O O O O O O Ba Ba Ba Ba O Ba Ba Cs Cs O O O O O", "tags": "010101000100110001111001111100000010100001110011001100111000000011110011212111122111122221111111211112222122122221112211222111121211211221221121111111111111111", "positions_angstrom": [[1.491, 1.993, 8.887], [2.268, 4.226, 10.252], [9.067, 2.102, 5.381], [2.891, 9.919, 13.904], [9.126, 8.83, 7.539], [2.674, 5.944, 12.181], [10.117, 4.784, 8.263], [3.852, 3.66, 6.55], [1.049, 8.034, 7.606], [4.818, 8.158, 10.585], [8.272, 7.332, 5.539], [5.706, 0.946, 8.108], [7.215, 2.046, 9.96], [0.432, 10.134, 9.101], [5.2, 6.271, 7.165], [8.322, 10.027, 5.344], [3.523, 3.583, 8.11], [0.618, 1.02, 9.88], [2.028, 4.477, 11.839], [0.446, 4.427, 12.21], [8.684, 8.789, 11.942], [2.605, 4.09, 5.638], [10.39, 8.672, 8.542], [1.459, 0.955, 11.309], [9.011, 6.139, 12.209], [8.389, 2.164, 11.126], [8.206, 8.558, 10.337], [9.607, 4.878, 11.395], [1.323, 4.971, 6.012], [8.034, 4.657, 5.735], [4.728, 7.453, 6.159], [4.507, 6.543, 8.612], [7.152, 0.854, 8.859], [3.943, 8.838, 6.455], [2.378, 7.721, 10.198], [4.949, 4.838, 6.46], [10.058, 4.963, 9.846], [9.481, 3.463, 7.559], [6.614, 1.457, 5.662], [8.233, 0.871, 7.64], [0.058, 4.29, 5.273], [7.574, 9.967, 9.714], [3.525, 0.675, 12.928], [3.836, 7.948, 9.387], [1.112, 4.947, 7.641], [1.286, 8.006, 5.993], [9.746, 1.756, 10.295], [3.63, 2.058, 10.44], [4.82, 10.1, 6.028], [6.773, 6.34, 7.426], [8.215, 1.445, 12.506], [9.695, 8.031, 9.812], [9.26, 3.594, 5.942], [5.319, 1.043, 6.518], [2.735, 2.942, 9.356], [2.895, 8.59, 12.87], [2.845, 1.656, 11.844], [9.29, 6.03, 7.624], [9.034, 8.709, 5.914], [0.013, 8.662, 5.265], [8.076, 6.075, 6.542], [2.578, 8.879, 5.605], [1.52, 6.485, 5.516], [8.101, 0.973, 6.017], [2.665, 3.15, 12.584], [2.199, 7.534, 11.829], [9.603, 7.603, 12.689], [0.627, 7.616, 12.138], [3.565, 8.89, 8.034], [4.25, 2.17, 6.122], [4.033, 9.674, 15.064], [7.308, 7.278, 10.267], [6.882, 5.327, 24.029], [0.346, 2.67, 19.261], [4.17, 5.564, 24.128], [2.04, 8.13, 19.983], [7.173, 5.363, 18.356], [9.764, 5.434, 19.194], [7.751, 3.887, 20.793], [4.287, 1.661, 24.168], [8.194, 0.212, 24.171], [7.294, 6.32, 15.502], [0.049, 5.003, 22.16], [5.829, 8.546, 19.882], [5.639, 1.63, 18.291], [6.952, 7.254, 23.342], [1.388, 3.52, 22.559], [5.249, 7.277, 24.561], [10.468, 3.444, 24.148], [6.418, 10.388, 20.479], [8.481, 10.498, 16.748], [3.028, 6.041, 17.087], [3.152, 0.37, 17.585], [9.157, 2.241, 20.257], [8.245, 1.36, 21.857], [4.127, 5.156, 15.664], [9.545, 9.035, 23.964], [9.072, 0.285, 19.557], [4.037, 5.361, 20.37], [1.578, 4.545, 17.219], [1.009, 4.562, 19.109], [8.011, 8.012, 24.735], [8.297, 6.137, 22.198], [9.16, 5.064, 23.722], [5.678, 1.911, 22.735], [6.284, 3.502, 18.781], [2.701, 2.071, 23.086], [4.881, 5.351, 22.314], [1.153, 10.038, 20.651], [2.316, 4.977, 23.565], [2.965, 10.453, 24.328], [8.47, 8.968, 22.253], [6.372, 3.833, 22.58], [4.417, 4.695, 18.406], [3.397, 9.746, 22.019], [2.328, 4.061, 20.721], [10.244, 6.724, 24.208], [4.16, 8.891, 23.798], [3.994, 9.131, 17.088], [7.335, 0.428, 18.31], [4.618, 3.612, 24.643], [5.478, 10.472, 24.288], [8.005, 3.251, 23.627], [5.838, 6.568, 20.312], [3.879, 8.835, 19.345], [8.075, 5.914, 20.103], [5.225, 3.593, 20.588], [9.372, 1.756, 23.505], [4.816, 7.157, 17.303], [0.193, 0.306, 24.116], [6.082, 9.332, 17.985], [5.935, 5.593, 16.606], [6.814, 0.071, 22.662], [9.706, 8.966, 20.414], [8.046, 2.415, 18.608], [2.864, 7.304, 24.024], [1.674, 0.175, 22.595], [0.304, 8.567, 18.736], [1.28, 6.782, 22.817], [5.785, 8.725, 22.395], [0.254, 1.871, 21.922], [2.898, 6.912, 21.376], [0.822, 8.751, 22.931], [2.41, 7.931, 16.823], [6.248, 3.6, 16.652], [0.623, 0.399, 17.664], [4.067, 2.492, 16.073], [3.862, 1.174, 20.073], [5.885, 5.558, 10.606], [2.396, 6.232, 19.078], [9.488, 0.04, 14.076], [8.937, 7.736, 16.805], [8.959, 3.919, 15.354], [5.958, 8.217, 13.3], [9.498, 7.941, 14.232], [1.493, 10.403, 14.492], [8.393, 3.806, 11.424], [8.043, 7.967, 19.661], [0.347, 7.38, 20.982]]}, "structure_after_r2SCAN": {"cell_angstrom": [10.5, 10.5, 30.0], "elements": "O O O Si O O Si Si O O O O O O Si O O Si Si O O O Si O O Si Si Si Si O O O Si Si O O O O O O O O O Si O Si O O O O O O Si Si Si O Si O Si O Si O O Si O Si Si O O O O O O O Hf Hf O O O Hf O O O Hf O Hf Hf O O O O Hf O Hf O O Hf O Hf O Hf O O Hf O Hf O O O O O O Hf O O O O Hf Hf Hf O O O O O Hf O Hf O O O Hf Hf Hf O O Hf O Hf O O O O O O Ba Ba Ba Ba O Ba Ba Cs Cs O O O O O", "tags": "010101000100110001111001111100000010100001110011001100111000000011110011212111122111122221111111211112222122122221112211222111121211211221221121111111111111111", "positions_angstrom": [[1.491, 1.993, 8.887], [2.185, 4.206, 10.245], [9.067, 2.102, 5.381], [2.735, 9.905, 13.658], [9.126, 8.83, 7.539], [2.691, 5.946, 12.12], [10.117, 4.784, 8.263], [3.852, 3.66, 6.55], [1.049, 8.034, 7.606], [4.613, 8.253, 10.63], [8.272, 7.332, 5.539], [5.706, 0.946, 8.108], [7.172, 2.059, 9.927], [0.409, 10.113, 9.148], [5.2, 6.271, 7.165], [8.322, 10.027, 5.344], [3.523, 3.583, 8.11], [0.581, 1.039, 9.847], [1.991, 4.496, 11.826], [0.415, 4.487, 12.23], [8.691, 8.736, 11.828], [2.605, 4.09, 5.638], [10.39, 8.672, 8.542], [1.381, 0.984, 11.295], [8.853, 6.097, 12.08], [8.345, 2.153, 11.066], [8.172, 8.504, 10.222], [9.57, 4.833, 11.371], [1.323, 4.971, 6.012], [8.034, 4.657, 5.735], [4.728, 7.453, 6.159], [4.507, 6.543, 8.612], [7.152, 0.854, 8.859], [3.943, 8.838, 6.455], [2.288, 7.582, 10.032], [4.949, 4.838, 6.46], [10.034, 4.899, 9.841], [9.481, 3.463, 7.559], [6.614, 1.457, 5.662], [8.233, 0.871, 7.64], [0.058, 4.29, 5.273], [7.582, 9.983, 9.71], [3.474, 0.708, 12.823], [3.8, 7.879, 9.338], [1.112, 4.947, 7.641], [1.286, 8.006, 5.993], [9.701, 1.763, 10.237], [3.603, 2.069, 10.412], [4.82, 10.1, 6.028], [6.773, 6.34, 7.426], [8.077, 1.364, 12.392], [9.655, 7.936, 9.74], [9.26, 3.594, 5.942], [5.319, 1.043, 6.518], [2.719, 2.969, 9.336], [2.622, 8.668, 12.609], [2.768, 1.698, 11.766], [9.29, 6.03, 7.624], [9.034, 8.709, 5.914], [0.013, 8.662, 5.265], [8.076, 6.075, 6.542], [2.578, 8.879, 5.605], [1.52, 6.485, 5.516], [8.101, 0.973, 6.017], [2.597, 3.146, 12.568], [2.112, 7.463, 11.648], [9.544, 7.504, 12.557], [0.542, 7.385, 11.975], [3.565, 8.89, 8.034], [4.25, 2.17, 6.122], [3.891, 9.521, 14.706], [7.118, 7.363, 10.182], [6.539, 5.121, 23.209], [-0.009, 2.399, 18.442], [3.827, 5.358, 23.309], [1.625, 7.814, 18.925], [6.849, 5.221, 17.378], [9.392, 5.151, 18.334], [7.415, 3.701, 19.984], [3.944, 1.456, 23.349], [7.851, 0.007, 23.351], [6.6, 6.108, 14.146], [-0.297, 4.788, 21.32], [5.543, 8.305, 19.323], [5.292, 1.461, 17.479], [6.608, 7.049, 22.523], [1.045, 3.314, 21.74], [4.905, 7.071, 23.742], [10.125, 3.238, 23.328], [6.081, 10.248, 19.72], [8.046, 10.286, 16.041], [2.723, 5.803, 16.4], [2.861, 0.15, 17.132], [8.794, 2.056, 19.461], [7.889, 1.18, 21.057], [3.659, 4.928, 14.836], [9.201, 8.829, 23.144], [8.706, 0.102, 18.805], [3.672, 5.142, 19.59], [1.272, 4.259, 16.432], [0.638, 4.276, 18.313], [7.667, 7.807, 23.916], [7.954, 5.931, 21.378], [8.817, 4.858, 22.903], [5.334, 1.705, 21.916], [5.918, 3.363, 17.862], [2.358, 1.865, 22.267], [4.537, 5.145, 21.494], [0.853, 9.765, 19.781], [1.973, 4.771, 22.746], [2.622, 10.247, 23.508], [8.126, 8.762, 21.434], [6.029, 3.627, 21.761], [4.042, 4.545, 17.559], [3.118, 9.648, 21.245], [2.002, 3.759, 19.911], [9.9, 6.518, 23.389], [3.816, 8.685, 22.978], [3.779, 8.941, 16.668], [6.951, 0.263, 17.615], [4.274, 3.406, 23.824], [5.135, 10.266, 23.469], [7.662, 3.045, 22.807], [5.556, 6.279, 19.517], [3.64, 8.464, 18.759], [7.711, 5.678, 19.281], [4.904, 3.41, 19.727], [9.028, 1.55, 22.686], [4.496, 6.932, 16.362], [-0.151, 0.101, 23.296], [5.784, 9.07, 17.367], [5.516, 5.37, 15.538], [6.471, -0.135, 21.843], [9.394, 8.764, 19.668], [7.689, 2.253, 17.795], [2.52, 7.099, 23.204], [1.33, -0.031, 21.775], [-0.275, 8.324, 17.898], [0.937, 6.576, 21.997], [5.442, 8.52, 21.576], [-0.092, 1.657, 21.092], [2.527, 6.707, 20.522], [0.479, 8.545, 22.112], [2.067, 7.8, 16.771], [5.827, 3.395, 15.767], [0.367, 0.134, 17.027], [3.527, 2.279, 15.41], [3.596, 1.056, 19.432], [5.844, 6.052, 11.72], [2.014, 5.84, 18.342], [9.445, -0.061, 13.818], [8.194, 7.573, 16.262], [8.766, 3.65, 15.075], [5.966, 9.75, 12.552], [9.499, 7.837, 14.097], [1.43, 10.524, 14.324], [8.413, 3.732, 11.474], [7.681, 7.74, 18.972], [0.032, 7.151, 20.122]]}, "run_times": ["melt and quench of 2 cells with the learned potential PET-MAD, 64 runs (159 atoms): 1,975 to 6,452 s each on 4 vCPUs (AMD EPYC, Intel Xeon).", "r²SCAN relaxation, 127 runs (159 atoms): 155 to 1,009 s each on 16 vCPUs (AMD EPYC, Intel Xeon).", "HSE06 single point, 4 runs (159 atoms): 439 to 896 s each on 16 vCPUs (AMD EPYC, Intel Xeon).", "r²SCAN relaxation (159 atoms): 468 s on 16 vCPUs (AMD EPYC)."]}